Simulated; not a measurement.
{"formula": "EuTiO3Br", "space_group": "C2/m", "property": "magnetic ground state among collinear orders", "method": {"name": "r²SCAN", "program": "dft", "known_error": "On compounds whose moments are Eu's in our tests, it told rightly whether a magnet has a net moment or is an antiferromagnet in 40 of 65, gave a net moment to 25 of the 51 antiferromagnets, and gave moments to all 6 that have no magnetic order. Its competing phases and elements may have used any of our builds. Put on one zero, their energies agreed within 0.13 meV per atom in nine of ten, but about one magnetic run in fifty ended in another state."}, "notes": ["The moments are spins alone, and a site's is that within a sphere whose radius is about 0.4 of its atom's shortest bond.", "A label such as O2 counts that element's sites, in the structure's order.", "r²SCAN puts Eu's filled 4f levels too high, which narrows the gap of a compound of divalent Eu or closes it, and its volume can be 5% too small. It also binds trivalent Eu too weakly, by about 0.6 eV for each Eu atom beyond its usual error, in our test against measurement.", "Beside the open 4f shell of trivalent Ce, Eu or Yb, the gap in r²SCAN usually opens at the 4f levels, and was 4 to 8 times too narrow in our tests on five oxides."], "caution": "Some of these results are doubtful; see the notes after them.", "values": {"magnetic_order": "ferromagnetic", "kind_of_order_is_decided_in_this_method": false, "net_moment_μB_per_formula_unit": 6.0, "magnetisation_T": 0.72, "site_moments_μB": {"Eu": 5.94, "O2": -0.07, "Br": -0.06}, "list_of_orders": [{"order": "spins opposed in none of the Eu–Eu pairs at 3.93 Å, all at 5.15 Å, none at 5.31 Å and none at 6.12 Å", "energy_meV_per_magnetic_atom": 0.0}, {"order": "parallel spins", "energy_meV_per_magnetic_atom": 0}, {"order": "spins opposed in none of the Eu–Eu pairs at 3.93 Å, all at 5.15 Å, none at 5.31 Å and all at 6.12 Å", "energy_meV_per_magnetic_atom": 0.8}, {"order": "spins opposed in none of the Eu–Eu pairs at 3.93 Å, none at 5.15 Å, none at 5.31 Å and all at 6.12 Å", "energy_meV_per_magnetic_atom": 0.9}, {"order": "spins opposed in all of the Eu–Eu pairs at 3.93 Å, half at 5.15 Å, half at 5.31 Å and half at 6.12 Å", "energy_meV_per_magnetic_atom": 6.2}]}, "structure": {"cell": {"a": 9.864, "b": 3.926, "c": 10.509, "beta": 106.14}, "sites": [["Eu", "4i", 0.2238, 0, 0.2183], ["Ti", "4i", 0.3794, 0, 0.5623], ["O", "4i", 0.1693, 0, 0.442], ["O", "4i", 0.3478, 0, 0.7292], ["O", "4i", 0.4254, 0, 0.3841], ["Br", "4i", 0.1078, 0, 0.8991]], "relaxed_in": "r²SCAN", "starting_structure": "a calculated one, made by putting other elements into a structure from the Materials Project or the Crystallography Open Database and relaxing it with the learned potential PET-OMat"}, "ground_state": {"method": "r²SCAN", "program": "dft", "energy_above_hull_meV_per_atom": 1}, "notes_on_the_results": {"notes": ["By their coarse meshes of k-points, the list's energies can be several meV off.", "Its Eu has a moment of about 6 μB, which marks it as trivalent, or nearly so. The real trivalent ion has no moment in its ground state, since its orbital moment, which is left out here, cancels its spin. r²SCAN also puts its one empty majority-spin 4f level at or just above the Fermi level, which closes any real gap or makes it far too narrow.", "The magnetic order is undecided, since the lowest states are too close to rank with confidence. One of them has opposed spins and no net moment, and the values are for another.", "This is the lowest state found from 13 collinear starts. The list's distances and energies, per Eu, are from rougher runs with fewer k-points, on the structure relaxed from parallel spins. With the full k-points, and relaxed only where that promised a gain, the best other state lies within 0.1 meV per Eu of it. The gap depends on the order: in r²SCAN and on the same k-points, another state, with opposed spins and no net moment, has a gap that is 0.09 eV wider. In the rougher runs, an opposed order at +3.3 meV per Eu has a gap in r²SCAN that is 0.17 eV wider than parallel spins'. The list leaves out further states, from +1.8 up."]}}